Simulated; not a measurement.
{"formula": "CuFeBr2Cl2", "space_group": "C2", "property": "effective masses", "method": {"name": "r²SCAN+U+rVV10 without spin–orbit coupling or phonons, as the bare bands' conductivity masses, averaged over each edge's carriers at 300 K", "program": "The DFT code and BoltzTraP2 26.3.1"}, "notes": ["A carrier's mass is the harmonic mean over directions.", "The distance to the next band is the least at one k-point, among the states within 0.1 eV of the edge.", "The masses are averaged over magnetic domains.", "The moments are held in their order, which a real crystal may have lost at 300 K. Another order, even of nearly the same energy, can halve or double a heavy mass.", "These masses can depend strongly on the U, and with the same U two codes differed by a quarter in one of our tests. Real carriers in such a crystal may hop as small polarons, which are left out.", "The remaining notes are on the crystal's structure and ground state.", "r²SCAN binds monovalent Cu in halides too weakly against divalent Cu and the metal, by 0.3 to 0.5 eV for each Cu atom in our tests against measurement. So it makes the real CuCl, CuBr and CuI unstable, and halides with less Cu too stable.", "In our tests on five chlorides and bromides, the gap in r²SCAN with a U was up to 1.5 eV too narrow.", "r²SCAN+U+rVV10 can choose the wrong magnetic order, or give one to a crystal that really has none."], "caution": "Some of these results are doubtful; see the notes after them.", "values": {"electron_mass_mₑ": 4.2, "electron_masses_by_direction_mₑ": {"along b": 2.3, "at 14° from the normal to the bc plane": 5.9, "at 14° from c": 8.4}, "electron_density_of_states_mass_mₑ": 4.8, "effective_density_of_conduction_states_at_300_K_per_cm3": 2.7e+20, "distance_to_the_next_conduction_band_of_its_spin_eV": 0.14, "hole_mass_mₑ": 9.8, "hole_masses_by_direction_mₑ": {"at 22° from the normal to the ab plane": 4.8, "along b": 20, "at 4° from [10−1]": 20}, "hole_density_of_states_mass_mₑ": 12, "effective_density_of_valence_states_at_300_K_per_cm3": 1e+21, "distance_to_the_next_valence_band_of_its_spin_eV": 0.01}, "structure": {"cell": {"a": 7.692, "b": 10.392, "c": 5.445, "beta": 134.68}, "sites": [["Cu", "2a", 0, 0, 0], ["Fe", "2b", 0, 0.2371, 0.5], ["Br", "4c", 0.246, 0.3673, 0.4875], ["Cl", "4c", 0.2398, 0.1177, 0.9798]], "relaxed_in": "r²SCAN+U+rVV10 (U = 2.5 eV on Fe)", "starting_structure": "a calculated one from the Open Quantum Materials Database"}, "ground_state": {"method": "r²SCAN+U+rVV10", "program": "dft", "energy_above_hull_meV_per_atom": 92, "magnetic_order": "antiferromagnetic"}, "notes_on_the_results": {"notes": ["The gap of these bands, 1.02 eV, is well under HSE06's, 2.01, but HSE06 can overstate the gaps of such compounds, so either may be the nearer.", "The magnetic cell is twice as large as the crystal's primitive cell. That folds the bands, so the next band can be the same one, brought from another wavevector."], "on_the_method": {"known_error": "We have no test on magnets or on bands as narrow as its electrons' and holes', whose masses depend strongly on the functional and the U, and whose real carriers often hop as small polarons."}}, "run_times": {"this_property": ["r²SCAN+U+rVV10 single point with band energies, 6 runs (12 atoms, 128 k-points, spin-polarised): from 32 s (bands at 1 k-point) to 89 s (bands at 320 k-points) on 16 vCPUs (Intel Xeon), summing to 6.4 min.", "BoltzTraP2, band interpolation and Boltzmann transport (12 atoms, 22 bands, 590 irreducible k-points): 16 s on 4 vCPUs (AMD EPYC).", "Together these used 1.7 vCPU-hours."]}}